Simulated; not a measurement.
{"formula": "Rb2CeAcSe4", "space_group": "P2/m", "property": "electric field gradients and quadrupole couplings", "method": {"name": "r²SCAN+rVV10", "program": "dft", "known_error": "In our tests on 74 crystals, none a known magnet or with a U, 83 quadrupole couplings lay typically 10% from the measured ones, but small ones can be far off, and in four salts with nearly degenerate d orbitals Fe's Mössbauer splittings were mostly 1.6 to 3 times too large."}, "notes": ["The gradients are for atoms at rest. Vzz is the tensor's principal value of largest size. A coupling is the size of eQVzz/h, for the isotope's tabulated quadrupole moment Q (Stone, IAEA, INDC(NDS)-0833, 2021). A site's number counts its element's sites in the structure's order.", "Spin–orbit coupling is left out, which can move the gradients at and beside Ce. In our tests it moved some heavy elements' by next to nothing, and Bi's in Bi₂Se₃ by over half.", "We haven't compared a gradient at Ac with measurement, so the known error doesn't cover it.", "The gradients are those of the magnetic state, whose order, uneven filling of the orbitals or slight distortion can give a site a gradient or an asymmetry that the structure's symmetry forbids. Where it makes a site's atoms differ, the largest is given. An NQR line leaves out the hyperfine field of that order, which would split it.", "The remaining notes are on the crystal's structure and ground state.", "r²SCAN leaves the 4f electron of trivalent Ce at the Fermi level, which can make an insulator a metal. A partly filled 4f shell has several states in r²SCAN, and a calculation can end in one that is up to 0.1 eV per atom above the lowest.", "r²SCAN+rVV10 can choose the wrong magnetic order, or give one to a crystal that really has none."], "caution": "The crystal's structure or ground state is in some doubt; see the notes after the results.", "values": {"sites": {"Rb1": {"Vzz_1e21_V_per_m2": -3.7, "asymmetry": 0.2, "Vzz_axis": "at 45° to its shortest bond (to Se)", "isotope": "87Rb", "quadrupole_coupling_size_MHz": 12.0, "highest_NQR_line_MHz": 6.02}, "Rb2": {"Vzz_1e21_V_per_m2": -3.07, "asymmetry": 0.19, "Vzz_axis": "at 46° to its shortest bond (to Se)", "isotope": "87Rb", "quadrupole_coupling_size_MHz": 9.9, "highest_NQR_line_MHz": 4.98}, "Ce": {"Vzz_1e21_V_per_m2": null}, "Ac": {"Vzz_1e21_V_per_m2": 12.0, "asymmetry": 0.32}, "Se1": {"Vzz_1e21_V_per_m2": -1.95, "asymmetry": 0.25}, "Se2": {"Vzz_1e21_V_per_m2": 1.97, "asymmetry": 0.71}}}, "structure": {"cell": {"a": 7.775, "b": 4.487, "c": 8.308, "beta": 108.19}, "sites": [["Rb", "1a", 0, 0, 0], ["Rb", "1e", 0.5, 0.5, 0], ["Ce", "1f", 0, 0.5, 0.5], ["Ac", "1g", 0.5, 0, 0.5], ["Se", "2m", 0.2262, 0, 0.7045], ["Se", "2n", 0.2544, 0.5, 0.2907]], "relaxed_in": "r²SCAN+rVV10", "starting_structure": "a calculated one from the Alexandria database"}, "ground_state": {"method": "r²SCAN+rVV10", "program": "dft", "energy_above_hull_meV_per_atom": 6, "magnetic_order": "antiferromagnetic", "kind_of_order_is_decided_in_this_method": false}, "notes_on_the_results": {"notes": ["In 10²¹ V/m², Vzz comes out as +3.4 (asymmetry 0.12) at Ce. That isn't given as a value, since the f shell may be partly filled, and this calculation can't be relied on for which of its orbitals are filled.", "The remaining notes are on the crystal's structure and ground state.", "The magnetic order is undecided, since the lowest states are too close to rank with confidence.", "The gap depends on the order: in r²SCAN+rVV10 and on the same k-points, another state, with a net moment of 1.0 μB per formula unit, has a gap that is 0.08 eV narrower.", "Beside the open 4f shell of trivalent Ce, the gap in r²SCAN+rVV10 usually opens at the 4f levels, and one of this size was typically a third of HSE06's in our tests."]}, "run_times": {"this_property": ["r²SCAN+rVV10 single point with electric field gradients (16 atoms, 72 k-points, spin-polarised): 88 s on 16 vCPUs (Intel Xeon)."]}}